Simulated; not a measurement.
{"formula": "La3Co2Ge2", "space_group": "Immm", "property": "Bader charges", "method": {"name": "r²SCAN, with Bader's analysis of the density", "program": "our DFT code", "known_error": "In our tests on over 100 crystals, our DFT code's and VASP's mean charges of an element differed by 0.01 e in the median, and by about 0.3 e at most, in perchlorates, where our DFT code's match a calculation with all the electrons."}, "notes": ["Sites are numbered by element in the order of the structure's list, and are given only where an element's atoms differ by 0.05 e or more.", "A Bader charge is not an oxidation state: in a salt it's usually smaller, and in an alloy it also counts how the atoms share the space.", "Our own script averages the atoms' charges, and gives any maximum of the density on a bond between two like atoms of a non-metal or metalloid to those atoms.", "Electrons between the atoms, as in an electride, count as an atom's unless the density has a maximum there.", "The remaining notes are on the crystal's structure and ground state.", "r²SCAN puts the magnetic metals Cr, Fe and Co too low in energy beside many of their compounds, so one that has been made can seem unstable, most of all where that element is among its competing phases.", "r²SCAN can give a metal moments that are too large, or that the real one lacks, and can choose the wrong order."], "structure": {"cell": {"a": 4.316, "b": 4.418, "c": 17.497}, "sites": [["La", "2a", 0, 0, 0], ["La", "4j", 0.5, 0, 0.1779], ["Co", "4i", 0, 0, 0.4357], ["Ge", "4j", 0.5, 0, 0.3675]], "relaxed_in": "r²SCAN", "starting_structure": "a calculated one from the Alexandria database"}, "values": {"mean_charges_e": {"La": 1.32, "Co": -0.59, "Ge": -1.39}, "charges_of_unlike_sites_e": {"La1": 1.43, "La2": 1.27}, "mean_basin_volumes_Å3": {"La": 24.5, "Co": 18.3, "Ge": 28.4}}, "ground_state": {"method": "r²SCAN", "program": "our DFT code", "energy_above_hull_meV_per_atom": 131, "magnetic_order": "ferromagnetic"}, "run_times": {"this_property": ["Our DFT code, r²SCAN single point with Bader charges (7 atoms, 576 k-points, spin-polarised): 34 s on 16 vCPUs (AMD EPYC)."]}}